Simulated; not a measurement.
{"formula": "Er4Rh7Ge6", "space_group": "Im-3m", "property": "plasma frequency and Fermi velocity", "method": {"name": "r²SCAN", "program": "Our DFT code and BoltzTraP2 26.3.1", "known_error": "In our tests on 28 metals, its plasma frequencies missed the measured ones by 13% in the median and were mostly too high, most of all in the magnets Fe and FeSn, at 1.7 and 2.6 times the measured."}, "notes": ["BoltzTraP2 interpolated the bands from 195 irreducible k-points. The sums over the Fermi surface are at 300 K, without spin–orbit coupling. The plasma frequency is Drude's, unscreened. All electrons are taken to have one mean free path λ, which isn't calculated. Correlations that make electrons heavier are left out.", "The remaining notes are on the crystal's structure and ground state.", "Er is calculated as trivalent, with its 4f electrons held in the core, so their moment and levels are left out. Its PAW file is pslibrary's, regenerated with an added f projector that was set by agreement with VASP."], "values": {"plasma_frequency_eV": 2.8, "rms_fermi_velocity_1e5_m_per_s": 3.19, "resistivity_times_mean_free_path_1e-16_ohm_m2": 21.8}, "structure": {"cell": {"a": 8.298}, "sites": [["Er", "8c", 0.25, 0.25, 0.25], ["Rh", "2a", 0, 0, 0], ["Rh", "12d", 0.25, 0, 0.5], ["Ge", "12e", 0.3209, 0, 0]], "relaxed_in": "r²SCAN", "starting_structure": "a calculated one from the Materials Project"}, "ground_state": {"method": "r²SCAN", "program": "our DFT code", "energy_above_hull_meV_per_atom": 0, "magnetic_order_without_4f_moments": "none"}, "notes_on_the_results": {"notes": ["On their own k-mesh, these sums have 0.50 states per eV and atom at the Fermi level."]}, "run_times": {"this_property": ["Our DFT code, r²SCAN single point with band energies (17 atoms, 6×6×6 k-mesh, bands at 20 k-points): 22 s on 4 vCPUs (AMD EPYC).", "Our DFT code, r²SCAN single point with band energies, 6 runs (17 atoms, 6×6×6 k-mesh): from 12 s (bands at 35 k-points) to 41 s (bands at 320 k-points) on 16 vCPUs (AMD EPYC), summing to 2.6 min.", "BoltzTraP2, band interpolation and Boltzmann transport, 4 runs (17 atoms): from 3 s (6 bands, 20 irreducible k-points) to 4 s (7 bands, 84 irreducible k-points) on 4 vCPUs (AMD EPYC), summing to 13 s.", "Together these used 44 vCPU-minutes."]}}